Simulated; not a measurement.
{"formula": "SrB2S4", "space_group": "P2_1/c", "property": "point defect", "of": {"defect": "Si on B's site", "site": ["B", "4e", 0.4657, 0.5839, 0.5689]}, "method": {"name": "r²SCAN supercell at one k-point, searched from several starting structures in PBEsol, corrected for its size, and set against HSE06's band edges", "program": "VASP 6.6.1, with our DFT code for the band edges and the permittivity, and pydefect 0.10.1 for the correction", "known_error": "Twenty donors' levels were 0.15 eV from measured ones on average, but the seven deeper than 0.1 eV were 0.4 off and the worst 1.4; formation energies were 0.5 eV off for Schottky and Frenkel pairs, nearly all in halides, and a like calculation of neutral oxygen vacancies was 0.8 eV off."}, "notes": ["The remaining notes are on the crystal's structure and ground state.", "The gap in r²SCAN is typically 20 to 30% too narrow, by our tests."], "caution": "Some of these results are doubtful; see the notes after them.", "values": {"host_band_gap_eV": 3.83, "stable_charges": [1, -1], "transition_levels": [{"charges": "+1/-1", "above_valence_band_eV": 2.49, "below_conduction_band_eV": 1.33}], "formation_energy_with_fermi_level_at_valence_band_top_eV": {"+1": -0.77, "0": 2.1, "-1": 4.22}, "formation_energy_with_fermi_level_in_mid_gap_eV": 1.15, "growth_for_these_energies": {"favours_the_defect": "most", "chemical_potentials_from_elements_at_0_K_eV": {"Si": -1.15, "B": -0.38}, "in_equilibrium_with": ["solid B₂S₃ from our own calculations", "solid BS from our own calculations", "solid Sr₂SiS₄ from the Materials Project"]}, "capture_of_a_carrier": {"charge_before": -1, "captures": "hole", "zero_phonon_line_eV": 2.12, "relaxation_energy_eV": 1.07, "mean_phonon_energy_meV": 36, "huang_rhys_factor": null, "classical_barrier_to_nonradiative_capture_eV": 0.25, "emission_peak_if_radiative_eV": 1.04, "emission_width_at_300_K_eV": 0.6}}, "structure": {"cell": {"a": 6.512, "b": 14.204, "c": 6.12, "beta": 109.98}, "sites": [["Sr", "4e", 0.1889, 0.1032, 0.3043], ["B", "4e", 0.2709, 0.7278, 0.8202], ["B", "4e", 0.4657, 0.5839, 0.5689], ["S", "4e", 0.0857, 0.7389, 0.0062], ["S", "4e", 0.2673, 0.0075, 0.8563], ["S", "4e", 0.3708, 0.5998, 0.8301], ["S", "4e", 0.4724, 0.1957, 0.0609]], "relaxed_in": "r²SCAN", "starting_structure": "a measured one from the Crystallography Open Database"}, "ground_state": {"method": "r²SCAN", "program": "our DFT code", "energy_above_hull_meV_per_atom": 0, "magnetic_order": "none"}, "notes_on_the_results": {"notes": ["Charges from +1 to −1 were calculated, in a supercell of 84 atoms whose images lie 10.3 Å apart. There, at one mean-value k-point, away from Γ, VASP relaxed 13 defect structures with PBEsol, and then, with r²SCAN, the best at each charge that the defect held. A relaxation stops, often at its first step in the second functional, once it is predicted to gain under 4 meV more in the first or 8 meV in the second, and that gain is counted. One that runs out of steps may have up to 50 meV left. The size correction (after Kumagai and Oba) uses a static permittivity of 8.4 to 10.9 by axis. Of two sites it is on the one that is lowest at a charge of +1, by 0.04 eV in PBEsol. Its other charges were started only there, and on another site its levels may differ.", "Aligned by the mean electrostatic potential, HSE06's valence-band top lies 0.42 eV below r²SCAN's, and its conduction-band bottom 0.27 eV above r²SCAN's, whose gap is 3.13 eV with the supercell's settings. Unless it is said below, a deep level stays put while those edges move, so its depth changes by that edge's shift.", "The level (+1/−1) takes more than one electron at once (negative U), and there the charge 0 lies 0.38 eV higher.", "At a charge of +1, it has 4 S at 2.08 to 2.13 Å, where B had 4 S at 1.88 to 1.97 Å. At a charge of −1, it has 3 S at 2.11 to 2.19 Å, where B had 4 S at 1.88 to 1.97 Å (of which 1 S is now 3.64 Å away), and lies 1.4 Å off the site.", "At a charge of −1 the defect can capture a hole from the valence-band top, which frees 2.12 eV. The atoms then move, by 11.1 amu^½ Å in mass-weighted distance, and give 1.07 eV to phonons, so the emission peaks at 1.04 eV. Of that relaxation, 0.16 eV is the correction for the cell's size, mostly for the ions' polarisation beyond it. The motion and its forces are only those within the cell. By the forces that set off that motion, the phonons' mean energy is 36 meV, and so the Huang–Rhys factor is 30. That makes the band 0.46 eV wide at half its height in the cold, and 0.60 eV at 300 K. The two states' parabolas cross 0.25 eV up, which is the classical barrier to capture without light. Any error in HSE06's gap passes into these energies. This capture is at the level (0/−1), 2.12 eV above the valence-band top and 1.71 eV below the conduction-band bottom. That isn't among the levels above, since the state at a charge of 0 misses being stable by 0.38 eV where it comes nearest. In that state, with one unpaired electron and 60% of the atoms' spin on one Si and one S, it has 4 S at 2.14 to 2.37 Å, where B had 4 S at 1.88 to 1.97 Å, and lies 0.3 Å off the site. Stiff modes rule the phonons' mean energy, and far softer ones the atoms' motion, so that Huang–Rhys factor can't be trusted. In our tests in GaN, this method's emission peaks were 0.15 to 0.9 eV too low.", "With the Fermi level less than 0.77 eV above the valence-band top its energy is below zero, so it would form until it had pushed the Fermi level back.", "Only the nearest neighbours are listed, so longer bonds may be left out. HSE06 often makes so wide a gap too narrow, by a few tenths of an eV or, in the widest, by over 2 eV, so levels may lie further from one edge or both than is given, and one just inside the true gap may be missed. The edges' error also passes into the formation energies of charged states, and of those with a shallow or localised carrier."]}, "run_times": {"this_property": ["Our DFT code, r²SCAN single point (28 atoms, 20 k-points): 17 s on 4 vCPUs (AMD EPYC).", "Our DFT code, HSE06 single point with band energies (28 atoms, 12 k-points, bands at 1 k-point): 1.8 min on 16 vCPUs (AMD EPYC).", "Our DFT code, r²SCAN single point with band energies (28 atoms, 40 k-points, bands at 4 k-points): 12 s on 16 vCPUs (AMD EPYC).", "Our DFT code, r²SCAN DFPT Γ-point phonons, permittivity and Born charges with their ground state (28 atoms, 20 k-points, 80-point k-mesh for the density and further k-points of its own for the field's response): 2.5 min on 16 vCPUs (AMD EPYC).", "pydefect, finite-size charge corrections, 13 runs: 2 to 4 s each on 4 vCPUs (AMD EPYC), summing to 39 s.", "Its runs, timed or not, include those on the perfect crystal, and any on an element, but not those behind its hull of competing phases."]}}